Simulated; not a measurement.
{"formula": "CuInGeSe4", "space_group": "I-4", "property": "point defect", "of": {"defect": "Cu on In's site"}, "method": {"name": "r²SCAN+rVV10 supercell at one k-point, searched from several starting structures in PBEsol, corrected for its size, and set against HSE06's band edges", "program": "VASP 6.6.1, with our DFT code for the band edges and the permittivity, and pydefect 0.10.1 for the correction", "known_error": "This sort of defect wasn't checked systematically, but donors' levels deeper than 0.1 eV were 0.4 eV from measured ones on average, and anion vacancies' 0.6 eV; formation energies were 0.5 eV off for Schottky and Frenkel pairs, nearly all in halides, and a like calculation of neutral oxygen vacancies was 0.8 eV off."}, "notes": ["Charges from +2 to −4 were calculated, in a supercell of 56 atoms whose images lie 11.5 Å apart. There, at one mean-value k-point, away from Γ, VASP relaxed 22 defect structures with PBEsol, and then, with r²SCAN+rVV10, the best at each charge that the defect held. A relaxation stops, often at its first step in the second functional, once it is predicted to gain under 4 meV more in the first or 8 meV in the second, and that gain is counted. One that runs out of steps may have up to 50 meV left. The size correction (after Kumagai and Oba) uses a static permittivity of 10.7 to 11.8 by axis.", "Where Cu has a partly filled d or f shell, its levels are less sure, since r²SCAN misplaces such a shell.", "The remaining notes are on the crystal's structure and ground state.", "r²SCAN+rVV10 puts Cu's and Ag's filled d levels too high, so such a compound's gap is typically 0.6 to 1.1 eV too narrow, and can close."], "caution": "Some of these results are doubtful; see the notes after them.", "structure": {"cell": {"a": 5.744, "c": 10.655}, "sites": [["Cu", "2a", 0, 0, 0], ["In", "2b", 0, 0, 0.5], ["Ge", "2c", 0, 0.5, 0.25], ["Se", "8g", 0.2372, 0.232, 0.137]], "relaxed_in": "r²SCAN+rVV10", "starting_structure": "a calculated one from the Materials Project"}, "values": {"host_band_gap_eV": 1.74, "stable_charges": [0, -1, -2], "further_charges_may_be_stable": true, "transition_levels": [{"charges": "0/-1", "above_valence_band_eV": null, "below_conduction_band_eV": null}, {"charges": "-1/-2", "above_valence_band_eV": 1.13, "below_conduction_band_eV": 0.61}], "formation_energy_with_fermi_level_at_valence_band_top_eV": {"0": null, "-1": 1.4, "-2": 2.53, "-3": 4.97, "-4": 6.74}, "formation_energy_with_fermi_level_in_mid_gap_eV": 0.53, "growth_for_these_energies": {"favours_the_defect": "most", "chemical_potentials_from_elements_at_0_K_eV": {"Cu": -0.5, "In": -1.71}, "in_equilibrium_with": ["elemental Se", "solid GeSe₂ from the Materials Project", "solid Cu₃GeSe₄ from OQMD"]}, "opposite_growth": {"chemical_potentials_from_elements_at_0_K_eV": {"Cu": -0.38, "In": -1.47}, "in_equilibrium_with": ["solid Cu₃GeSe₄ from OQMD", "solid CuIn₅Se₈ (structure by analogy)", "solid InGeSe₃ from OQMD"], "adds_to_formation_energy_eV": 0.12}, "unpaired_electrons": {"0": 2, "-1": 1, "-2": 0}, "capture_of_a_carrier": {"charge_before": -2, "captures": "hole", "zero_phonon_line_eV": 1.13, "relaxation_energy_eV": 0.09, "mean_phonon_energy_meV": null, "huang_rhys_factor": null, "classical_barrier_to_nonradiative_capture_eV": null, "emission_peak_if_radiative_eV": 1.04, "emission_width_at_300_K_eV": 0.16}}, "ground_state": {"method": "r²SCAN+rVV10", "program": "our DFT code", "energy_above_hull_meV_per_atom": 0, "magnetic_order": "none"}, "notes_on_the_results": {"notes": ["Aligned by the mean electrostatic potential, HSE06's valence-band top lies 0.46 eV below r²SCAN+rVV10's, and its conduction-band bottom 0.23 eV above r²SCAN+rVV10's, whose gap is 1.05 eV with the supercell's settings. Unless it is said below, a deep level stays put while those edges move, so its depth changes by that edge's shift.", "At a charge of 0 the hole has a wide orbital made of the band's own states, so that hole's energy is counted from the valence-band top, and moves with it from r²SCAN to HSE06. It isn't clear whether one of its orbitals shifts with a band edge from r²SCAN to HSE06, which leaves its donor level and its acceptor level unsettled.", "At a charge of −2, it has 4 Se at 2.40 Å, where In had 4 Se at 2.60 Å. At a charge of −1, with one unpaired electron and 39% of the atoms' spin on one Cu and one Se, it has 4 Se at 2.38 to 2.41 Å, where In had 4 Se at 2.60 Å. At a charge of 0, with two unpaired electrons, it has 4 Se at 2.37 to 2.41 Å, where In had 4 Se at 2.60 Å.", "At a charge of −4 it or the atoms near it can rearrange, but the best such structure that was found misses being stable by 0.73 eV where it comes nearest: it has 4 Se at 2.40 to 2.42 Å, where In had 4 Se at 2.60 Å.", "At a charge of −2 the defect can capture a hole from the valence-band top, which frees 1.13 eV. The atoms then move, by 1.7 amu^½ Å in mass-weighted distance, and give 0.09 eV to phonons, so the emission peaks at 1.04 eV. Of that relaxation, 0.04 eV is the correction for the cell's size, mostly for the ions' polarisation beyond it. The motion and its forces are only those within the cell. They relax too little within the cell for the phonons' energy to be told from noise, but by a classical estimate the band is 0.16 eV wide at half its height at 300 K. As it came, that energy is 21 meV, for a Huang–Rhys factor of 4.2, which is only for information. The two states' parabolas cross 3.0 eV up, which is the classical barrier to capture without light. Any error in HSE06's gap passes into these energies. This isn't the light of a transition within Cu's own d or f shells, which wasn't calculated. With so little relaxation the barrier can't be told from noise either. In our tests in GaN, this method's emission peaks were 0.15 to 0.9 eV too low.", "These numbers aren't settled, and are only for information. With the Fermi level at the valence-band top, the formation energy came out at 1.77 eV at a charge of +1 and 1.15 eV at 0. Counted from the valence-band top, the runs put the level (0/−1) at 0.26 eV.", "With the Fermi level at the valence-band top, the formation energy is 2.16 eV at a charge of +2. By these runs that charge is never stable, and in a larger cell the defect may not keep it.", "With the Fermi level less than 0.47 eV below the conduction-band bottom its energy is below zero, so it would form until it had pushed the Fermi level back.", "At a charge of −3, where it isn't stable, the last carriers may be the band's own, which only so small a cell holds near the defect. The size correction reaches 2.2 eV, so the energy at a charge of −4 is less sure. Each charge's spin was chosen at a k-point that splits degenerate levels, and in PBEsol unless another came close there, so a higher one may be the true one. Only the nearest neighbours are listed, so longer bonds may be left out.", "Another form of this crystal is 2 meV per atom lower, so this one may be unstable to a distortion that this supercell can't hold."]}, "run_times": {"this_property": ["Our DFT code, r²SCAN single point, 2 runs (7 atoms): 8 s (4×4×4 k-mesh) and 12 s (245 k-points) on 4 vCPUs (AMD EPYC).", "Our DFT code, r²SCAN single point with band energies, 3 runs (7 atoms): from 7 s (4×4×4 k-mesh, bands at 3 k-points) to 14 s (4×4×4 k-mesh, bands at 62 k-points) on 4 vCPUs (AMD EPYC), summing to 28 s.", "Our DFT code, HSE06 single point with band energies (7 atoms, 5×5×5 k-mesh, bands at 2 k-points): 84 s on 16 vCPUs (AMD EPYC).", "Our DFT code, r²SCAN DFPT Γ-point phonons, permittivity and Born charges with their ground state (7 atoms, 128 k-points, 9×9×9 k-mesh for the density and further k-points of its own for the field's response): 6.8 min on 4 vCPUs (Intel Xeon 6975P-C).", "pydefect, finite-size charge corrections, 31 runs: 2 to 4 s each on 4 vCPUs, summing to 74 s.", "Its runs, timed or not, include those on the perfect crystal, and any on an element, but not those behind its hull of competing phases."]}}